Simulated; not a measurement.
{"material": "amorphous In₀.₈La₀.₂O₁.₅ on monolayer MoTe₂", "family": "amorphous insulators on monolayer channels", "design": {"channel": "MoTe2", "host": "In", "guest": "La", "share": 0.2, "nitrogen": 0}, "what": "one periodic stack of amorphous In₀.₈La₀.₂O₁.₅ and monolayer MoTe₂, with two interfaces", "formula": "In48La12Mo12H8O94Te24", "method": "A stack is periodic, with one perfect trigonal prismatic sheet of 12 formula units between the two faces of a film of the insulator. The film was melted and quenched alone by the learned potential PET-MAD, with every mass set to 25 u, and four hydrogens on each face, which extra anions balance (two H₂O in an oxide). Restraints kept it within 21 Å, the anions apart, and each hydrogen on an anion near its face. That potential, with D3's dispersion, laid the sheet on the film and set the stack's height. Then r²SCAN+rVV10 relaxed its atoms for up to about eight steps at Γ, and r²SCAN at one other k-point lined up the sheet and the film's middle by the potentials at their atoms. The insulator's edges are medians over 6 cells of the glass alone, which PET-MAD quenched and r²SCAN relaxed. They are from PBE0 with 1/ε∞ of exact exchange, in one snapshot of PET-MAD's zero-point and 300 K vibrations. The sheet is cut from the 2H crystal, as r²SCAN+rVV10 relaxes that. Its edges are the free sheet's in HSE06, each moved as spin–orbit coupling moves r²SCAN's. The code is our DFT code, but for the crystal, the spin–orbit shifts and the glass's ε∞, which are VASP's.", "check_against_measurements": {"summary": "This method failed its check, against 20 barriers for holes by photoemission on MoS₂ and WS₂ of one or more layers. A change of insulator was 1.31 eV off (root mean square), where 0.5 was allowed and predicting no change gives 1.28. The values were 1.0 eV off, and the worst, one each of TiO₂ and ZnO, 2.5 eV. Three changes of channel on silica were 0.95 eV off, against 0.57. Six conduction edges by internal photoemission were from 0.4 eV too low to 1.4 eV too high. These figures are from before hydrogen was tethered to the anions in the melt. The channel's gap, which the barrier for electrons subtracts, is unchecked, as are the density, the permittivity and the bonds.", "properties": {}}, "caveats": ["The barriers rest on the dipoles of the film's faces, which the potential and the assumed amount of hydrogen set, and the standard errors leave that out. The potential feels no long-range field, and nothing keeps a film unpolarised. So a stack's barriers are for the film's middle, between faces whose own can differ by 2 eV. An insulator that is grown on a sheet may meet it quite differently, and its screening of the sheet's gap isn't included.", "A stack has a gap if r²SCAN gives it over 0.3 eV at its one k-point. The others are averaged in, and the mean is unsound if they are the majority.", "By our own rule, a cell is partly crystallised if its cations' strongest Bragg peak is over half a perfect crystal's. Glassy ones have 0.15 to 0.4 of it, and some lie between.", "The hybrid's gaps of these glasses can miss those of real films by about 2 eV either way. Silica's is 9.9 eV against a measured 8.9 (Afanas'ev and Stesmans, 2000).", "The quick quench leaves defects in some films, such as molecules of water, or silicon with under four anions."], "this_stack": {"electron_barrier_ev": -0.001, "hole_barrier_ev": 1.807, "r2scan_gap_at_one_k_point_ev": 1.346}, "mean_of_all_stacks": {"electron_barrier_ev": 0.03, "hole_barrier_ev": 1.776, "percent_with_a_gap": 100.0}, "partly_crystallised": false, "strongest_bragg_peak_of_the_cations": 0.327, "closest_pair_across_without_hydrogen": {"atoms": "Te–O", "angstrom": 3.19}, "hydrogens_on_no_anion": 0, "oxygens_with_two_or_more_hydrogens": 0, "quench_ps": 15.6, "structure_from_learned_potential": {"lattice_angstrom": [[12.271, 0.0, 0.0], [-6.135, 10.627, 0.0], [0.0, 0.0, 26.215]], "sites_fractional": [["Mo", 0.2026, 0.6797, 0.058], ["Te", 0.8713, 0.3486, 0.9888], ["Te", 0.8709, 0.3474, 0.1268], ["Mo", 0.3713, 0.0148, 0.0582], ["Te", 0.0364, 0.6804, 0.9898], ["Te", 0.037, 0.6807, 0.1272], ["Mo", 0.2045, 0.1809, 0.0579], ["Te", 0.8728, 0.8478, 0.9881], ["Te", 0.8718, 0.8495, 0.1249], ["Mo", 0.3701, 0.5139, 0.0569], ["Te", 0.0392, 0.1814, 0.9883], ["Te", 0.0366, 0.1798, 0.1256], ["Mo", 0.5388, 0.848, 0.0562], ["Te", 0.2033, 0.5139, 0.9888], ["Te", 0.2027, 0.5125, 0.1257], ["Mo", 0.5379, 0.3511, 0.0586], ["Te", 0.2038, 0.0126, 0.9902], ["Te", 0.2055, 0.015, 0.1269], ["Mo", 0.7056, 0.6811, 0.0566], ["Te", 0.3705, 0.347, 0.9889], ["Te", 0.3697, 0.3486, 0.1267], ["Mo", 0.8714, 0.0151, 0.0561], ["Te", 0.5372, 0.6796, 0.9878], ["Te", 0.5392, 0.6811, 0.1239], ["Mo", 0.7057, 0.1825, 0.0574], ["Te", 0.3687, 0.845, 0.9897], ["Te", 0.3726, 0.8477, 0.1251], ["Mo", 0.8703, 0.5142, 0.0583], ["Te", 0.5383, 0.1851, 0.9911], ["Te", 0.5387, 0.1826, 0.1261], ["Mo", 0.0384, 0.8474, 0.0585], ["Te", 0.7042, 0.5137, 0.989], ["Te", 0.7048, 0.5165, 0.1271], ["Mo", 0.0368, 0.3467, 0.0573], ["Te", 0.7038, 0.0157, 0.9877], ["Te", 0.7059, 0.015, 0.1247], ["O", 0.8926, 0.8452, 0.722], ["In", 0.4917, 0.3129, 0.2659], ["In", 0.8863, 0.6356, 0.4076], ["In", 0.4245, 0.6638, 0.7954], ["In", 0.6018, 0.1243, 0.2618], ["In", 0.4738, 0.5833, 0.5842], ["O", 0.4537, 0.0392, 0.8908], ["In", 0.7644, 0.966, 0.2705], ["O", 0.6286, 0.2975, 0.5432], ["O", 0.8756, 0.9623, 0.604], ["In", 0.7201, 0.8478, 0.4058], ["In", 0.6103, 0.3591, 0.3947], ["O", 0.5536, 0.6683, 0.4251], ["In", 0.3087, 0.0918, 0.4967], ["O", 0.0619, 0.3872, 0.785], ["La", 0.7062, 0.9241, 0.5432], ["In", 0.3699, 0.4605, 0.3747], ["O", 0.2007, 0.5561, 0.313], ["O", 0.718, 0.9442, 0.7024], ["O", 0.5743, 0.8876, 0.7903], ["O", 0.4444, 0.5809, 0.3152], ["O", 0.4392, 0.4313, 0.6343], ["O", 0.0765, 0.0972, 0.6671], ["La", 0.9197, 0.3589, 0.7113], ["In", 0.9301, 0.2072, 0.8219], ["In", 0.1266, 0.7258, 0.6527], ["In", 0.6824, 0.0738, 0.7543], ["O", 0.182, 0.038, 0.3172], ["O", 0.7844, 0.144, 0.2593], ["O", 0.6029, 0.5161, 0.5516], ["O", 0.7648, 0.1505, 0.5348], ["In", 0.9543, 0.2604, 0.5631], ["O", 0.4954, 0.0121, 0.3242], ["O", 0.1028, 0.3127, 0.244], ["O", 0.0567, 0.7576, 0.719], ["O", 0.7015, 0.0204, 0.4188], ["O", 0.1847, 0.1293, 0.4451], ["O", 0.5782, 0.686, 0.843], ["O", 0.135, 0.6922, 0.5751], ["O", 0.2386, 0.8235, 0.3381], ["O", 0.272, 0.1645, 0.6005], ["In", 0.0954, 0.6591, 0.2993], ["In", 0.2947, 0.1607, 0.3802], ["In", 0.0011, 0.9687, 0.4533], ["O", 0.722, 0.5142, 0.4569], ["O", 0.4951, 0.1688, 0.8005], ["O", 0.2476, 0.1259, 0.8883], ["In", 0.251, 0.5373, 0.6766], ["La", 0.7268, 0.8263, 0.7807], ["La", 0.2029, 0.805, 0.4241], ["La", 0.4016, 0.931, 0.8094], ["O", 0.4971, 0.8095, 0.5194], ["O", 0.3197, 0.8507, 0.6383], ["O", 0.372, 0.6476, 0.227], ["In", 0.5547, 0.5014, 0.7106], ["La", 0.131, 0.6507, 0.7835], ["O", 0.9694, 0.2917, 0.3401], ["O", 0.4995, 0.0054, 0.7237], ["O", 0.6248, 0.7525, 0.6061], ["O", 0.4985, 0.185, 0.632], ["In", 0.2776, 0.2423, 0.675], ["In", 0.5292, 0.0248, 0.4036], ["O", 0.254, 0.4982, 0.4218], ["O", 0.0871, 0.5495, 0.6812], ["O", 0.0236, 0.839, 0.4035], ["O", 0.2484, 0.8022, 0.2467], ["O", 0.3561, 0.0407, 0.4254], ["In", 0.9728, 0.8785, 0.3297], ["O", 0.8894, 0.7593, 0.8197], ["La", 0.7991, 0.7518, 0.6368], ["O", 0.0034, 0.6685, 0.4791], ["O", 0.4375, 0.3122, 0.7234], ["O", 0.4273, 0.1171, 0.2402], ["In", 0.561, 0.5342, 0.4747], ["O", 0.6321, 0.5135, 0.2715], ["O", 0.7578, 0.1921, 0.8256], ["O", 0.4675, 0.2456, 0.3421], ["O", 0.5653, 0.3744, 0.8767], ["O", 0.2145, 0.3647, 0.7011], ["La", 0.4148, 0.7769, 0.3129], ["O", 0.9561, 0.0111, 0.2792], ["O", 0.7866, 0.7343, 0.3631], ["O", 0.7131, 0.7858, 0.2387], ["O", 0.6977, 0.2585, 0.7285], ["La", 0.0931, 0.9908, 0.8396], ["O", 0.6467, 0.8449, 0.3291], ["O", 0.4167, 0.8226, 0.4048], ["O", 0.3548, 0.6449, 0.6157], ["O", 0.8679, 0.6554, 0.5784], ["O", 0.0943, 0.8859, 0.6208], ["In", 0.4239, 0.1905, 0.8692], ["In", 0.944, 0.321, 0.2644], ["O", 0.6395, 0.2186, 0.4259], ["La", 0.2162, 0.3275, 0.4896], ["O", 0.7399, 0.5729, 0.6846], ["O", 0.9562, 0.4932, 0.2593], ["In", 0.595, 0.1315, 0.578], ["In", 0.4038, 0.6836, 0.4598], ["O", 0.5778, 0.9693, 0.6034], ["In", 0.0774, 0.5531, 0.5167], ["O", 0.4012, 0.5325, 0.5101], ["In", 0.6436, 0.6686, 0.3071], ["In", 0.7989, 0.5075, 0.282], ["O", 0.3061, 0.7139, 0.8329], ["O", 0.0469, 0.6019, 0.3823], ["O", 0.2848, 0.0614, 0.6977], ["In", 0.8936, 0.0712, 0.6731], ["O", 0.0986, 0.2341, 0.8554], ["O", 0.6637, 0.5228, 0.7826], ["In", 0.8834, 0.1506, 0.393], ["O", 0.2507, 0.6967, 0.4903], ["In", 0.4792, 0.32, 0.581], ["O", 0.9034, 0.5123, 0.7752], ["O", 0.7792, 0.4771, 0.3606], ["In", 0.0355, 0.778, 0.5463], ["O", 0.4634, 0.3946, 0.4185], ["O", 0.5456, 0.664, 0.7268], ["In", 0.1936, 0.3169, 0.7803], ["La", 0.704, 0.3501, 0.8101], ["O", 0.107, 0.9579, 0.518], ["O", 0.5664, 0.9279, 0.2429], ["O", 0.318, 0.6791, 0.7322], ["O", 0.9121, 0.2358, 0.6389], ["O", 0.9228, 0.0063, 0.3867], ["In", 0.7838, 0.274, 0.4761], ["In", 0.281, 0.4706, 0.2619], ["O", 0.1889, 0.8747, 0.8096], ["In", 0.3099, 0.0151, 0.6225], ["O", 0.2209, 0.281, 0.3553], ["In", 0.3095, 0.979, 0.2899], ["In", 0.7656, 0.496, 0.5354], ["La", 0.5074, 0.8337, 0.6753], ["In", 0.5347, 0.5038, 0.8401], ["O", 0.3779, 0.0015, 0.5466], ["In", 0.1379, 0.1816, 0.2854], ["O", 0.8841, 0.1575, 0.7438], ["In", 0.0916, 0.9557, 0.7131], ["O", 0.3791, 0.2793, 0.5126], ["O", 0.0405, 0.1599, 0.5336], ["O", 0.8871, 0.4202, 0.5273], ["O", 0.3256, 0.321, 0.255], ["O", 0.1194, 0.4182, 0.5414], ["In", 0.0717, 0.0497, 0.5867], ["In", 0.3507, 0.8004, 0.5626], ["In", 0.0857, 0.4546, 0.3815], ["O", 0.3626, 0.4632, 0.8074], ["O", 0.9577, 0.3062, 0.4429], ["O", 0.6694, 0.3168, 0.2568], ["O", 0.875, 0.0076, 0.8404], ["In", 0.8591, 0.6494, 0.7486], ["O", 0.8133, 0.8688, 0.4777], ["O", 0.9529, 0.7098, 0.2938], ["O", 0.1389, 0.1182, 0.771], ["In", 0.4921, 0.1736, 0.7163], ["H", 0.7783, 0.779, 0.2208], ["H", 0.4495, 0.6605, 0.212], ["H", 0.5486, 0.8985, 0.2082], ["H", 0.2583, 0.7928, 0.2107], ["H", 0.1372, 0.2994, 0.8808], ["H", 0.3947, 0.988, 0.9167], ["H", 0.8307, 0.9889, 0.8725], ["H", 0.8558, 0.7012, 0.8477]]}, "structure_after_r2scan": {"lattice_angstrom": [[12.271, 0.0, 0.0], [-6.135, 10.627, 0.0], [0.0, 0.0, 26.215]], "sites_fractional": [["Mo", 0.2381, 0.6488, 0.0593], ["Te", 0.9077, 0.3183, 0.9918], ["Te", 0.908, 0.3176, 0.1285], ["Mo", 0.4089, 0.9883, 0.0598], ["Te", 0.073, 0.6508, 0.991], ["Te", 0.0743, 0.6499, 0.1297], ["Mo", 0.2388, 0.1495, 0.0611], ["Te", 0.9081, 0.8176, 0.9922], ["Te", 0.9074, 0.8174, 0.1283], ["Mo", 0.4071, 0.4846, 0.0597], ["Te", 0.0755, 0.1502, 0.9911], ["Te", 0.0739, 0.1508, 0.1301], ["Mo", 0.5757, 0.8166, 0.0588], ["Te", 0.2396, 0.4827, 0.9907], ["Te", 0.2388, 0.4823, 0.1277], ["Mo", 0.577, 0.3188, 0.0608], ["Te", 0.2383, 0.9833, 0.9929], ["Te", 0.2411, 0.9842, 0.1297], ["Mo", 0.7389, 0.6494, 0.06], ["Te", 0.4067, 0.3154, 0.9925], ["Te", 0.4089, 0.3185, 0.1287], ["Mo", 0.9093, 0.9864, 0.0601], ["Te", 0.5734, 0.6491, 0.9901], ["Te", 0.5729, 0.6498, 0.1279], ["Mo", 0.7409, 0.1508, 0.06], ["Te", 0.407, 0.8188, 0.991], ["Te", 0.4074, 0.8183, 0.1254], ["Mo", 0.9079, 0.4862, 0.0606], ["Te", 0.5765, 0.1539, 0.9912], ["Te", 0.5761, 0.1515, 0.129], ["Mo", 0.0749, 0.8157, 0.061], ["Te", 0.741, 0.4842, 0.9913], ["Te", 0.7419, 0.4861, 0.1298], ["Mo", 0.0739, 0.3151, 0.06], ["Te", 0.7424, 0.9852, 0.9908], ["Te", 0.7418, 0.9839, 0.1278], ["O", 0.8855, 0.8417, 0.7245], ["In", 0.4888, 0.3214, 0.264], ["In", 0.8821, 0.6431, 0.4064], ["In", 0.4166, 0.6828, 0.7969], ["In", 0.5985, 0.1322, 0.2594], ["In", 0.4745, 0.601, 0.5805], ["O", 0.4165, 0.0351, 0.8855], ["In", 0.7618, 0.9746, 0.268], ["O", 0.6122, 0.3042, 0.5448], ["O", 0.8696, 0.9703, 0.6052], ["In", 0.7138, 0.8546, 0.4046], ["In", 0.6062, 0.3663, 0.3935], ["O", 0.5454, 0.6699, 0.4222], ["In", 0.3011, 0.0998, 0.496], ["O", 0.0487, 0.4023, 0.7844], ["La", 0.7028, 0.9316, 0.5448], ["In", 0.3678, 0.4714, 0.3742], ["O", 0.2002, 0.5675, 0.3109], ["O", 0.7101, 0.9513, 0.7054], ["O", 0.5525, 0.8903, 0.7896], ["O", 0.442, 0.5882, 0.3137], ["O", 0.4382, 0.4556, 0.6339], ["O", 0.0602, 0.0778, 0.6743], ["La", 0.8982, 0.359, 0.7058], ["In", 0.9157, 0.2214, 0.8217], ["In", 0.1178, 0.7221, 0.6503], ["In", 0.6688, 0.0776, 0.7566], ["O", 0.1796, 0.0481, 0.3169], ["O", 0.7813, 0.1521, 0.2581], ["O", 0.5948, 0.5248, 0.5497], ["O", 0.7556, 0.1563, 0.5344], ["In", 0.9453, 0.2602, 0.5635], ["O", 0.492, 0.0219, 0.3228], ["O", 0.0998, 0.3223, 0.2434], ["O", 0.0437, 0.7408, 0.7179], ["O", 0.6984, 0.0305, 0.4151], ["O", 0.1781, 0.138, 0.444], ["O", 0.5677, 0.6966, 0.8443], ["O", 0.1285, 0.6948, 0.5731], ["O", 0.2352, 0.8326, 0.3371], ["O", 0.2612, 0.1725, 0.6084], ["In", 0.0928, 0.6694, 0.2975], ["In", 0.292, 0.1738, 0.3798], ["In", 0.9948, 0.9772, 0.4539], ["O", 0.7146, 0.5198, 0.455], ["O", 0.4791, 0.1735, 0.7984], ["O", 0.2276, 0.1298, 0.8941], ["In", 0.2467, 0.5357, 0.6715], ["La", 0.715, 0.8286, 0.7811], ["La", 0.1989, 0.8138, 0.4229], ["La", 0.3701, 0.9379, 0.801], ["O", 0.4937, 0.8035, 0.5205], ["O", 0.3094, 0.8542, 0.6386], ["O", 0.3804, 0.6555, 0.2243], ["In", 0.5431, 0.5105, 0.7075], ["La", 0.1124, 0.6219, 0.7775], ["O", 0.9608, 0.3031, 0.3385], ["O", 0.4912, 0.0124, 0.7212], ["O", 0.6253, 0.7644, 0.6083], ["O", 0.4878, 0.1886, 0.6317], ["In", 0.2499, 0.2241, 0.6878], ["In", 0.5251, 0.0346, 0.402], ["O", 0.2479, 0.5056, 0.4204], ["O", 0.0783, 0.543, 0.6774], ["O", 0.0189, 0.8479, 0.4037], ["O", 0.2541, 0.8135, 0.2459], ["O", 0.3515, 0.0499, 0.425], ["In", 0.9698, 0.8892, 0.3298], ["O", 0.8752, 0.7667, 0.8214], ["La", 0.8006, 0.7579, 0.6364], ["O", 0.0014, 0.6762, 0.4768], ["O", 0.4304, 0.32, 0.7213], ["O", 0.4242, 0.1264, 0.2382], ["In", 0.5508, 0.5356, 0.4731], ["O", 0.6289, 0.5217, 0.2699], ["O", 0.7402, 0.1963, 0.8267], ["O", 0.4638, 0.2536, 0.3404], ["O", 0.5417, 0.3763, 0.8746], ["O", 0.202, 0.366, 0.7015], ["La", 0.4133, 0.7859, 0.3118], ["O", 0.9539, 0.0214, 0.2789], ["O", 0.7827, 0.7425, 0.3626], ["O", 0.7206, 0.7962, 0.2379], ["O", 0.6856, 0.2649, 0.7286], ["La", 0.0723, 0.0193, 0.8419], ["O", 0.6437, 0.8527, 0.3273], ["O", 0.4156, 0.8319, 0.404], ["O", 0.3509, 0.6553, 0.6134], ["O", 0.8609, 0.6591, 0.5756], ["O", 0.0861, 0.8855, 0.6187], ["In", 0.3973, 0.1933, 0.8645], ["In", 0.9397, 0.3298, 0.2619], ["O", 0.6349, 0.2264, 0.4258], ["La", 0.2049, 0.3338, 0.4893], ["O", 0.7301, 0.5777, 0.6837], ["O", 0.9537, 0.5033, 0.2577], ["In", 0.579, 0.135, 0.5754], ["In", 0.3978, 0.689, 0.4584], ["O", 0.5572, 0.9682, 0.5996], ["In", 0.071, 0.5582, 0.515], ["O", 0.3918, 0.5361, 0.5079], ["In", 0.6416, 0.6769, 0.3058], ["In", 0.7959, 0.516, 0.2807], ["O", 0.2834, 0.7267, 0.8286], ["O", 0.0429, 0.6104, 0.38], ["O", 0.2768, 0.0569, 0.7008], ["In", 0.8882, 0.0729, 0.6773], ["O", 0.0813, 0.2526, 0.8581], ["O", 0.6501, 0.5302, 0.782], ["In", 0.8812, 0.1584, 0.3898], ["O", 0.247, 0.7048, 0.4892], ["In", 0.4629, 0.328, 0.585], ["O", 0.8831, 0.5088, 0.7749], ["O", 0.7748, 0.4853, 0.3592], ["In", 0.0308, 0.783, 0.5445], ["O", 0.452, 0.3932, 0.4181], ["O", 0.5393, 0.6743, 0.728], ["In", 0.1849, 0.3403, 0.7823], ["La", 0.687, 0.3545, 0.8115], ["O", 0.101, 0.9654, 0.5179], ["O", 0.5655, 0.937, 0.242], ["O", 0.3074, 0.675, 0.7293], ["O", 0.8993, 0.2317, 0.6388], ["O", 0.9177, 0.012, 0.386], ["In", 0.7834, 0.2788, 0.4738], ["In", 0.2793, 0.4796, 0.2601], ["O", 0.1644, 0.9188, 0.7975], ["In", 0.2985, 0.0182, 0.6236], ["O", 0.218, 0.2927, 0.3531], ["In", 0.3086, 0.9905, 0.2897], ["In", 0.7523, 0.4971, 0.5344], ["La", 0.4998, 0.8374, 0.6758], ["In", 0.5224, 0.514, 0.839], ["O", 0.3693, 0.0088, 0.5463], ["In", 0.1363, 0.1906, 0.2835], ["O", 0.8739, 0.1699, 0.7444], ["In", 0.0888, 0.9371, 0.724], ["O", 0.3622, 0.283, 0.5166], ["O", 0.0336, 0.1619, 0.5348], ["O", 0.8783, 0.4268, 0.5246], ["O", 0.3223, 0.3288, 0.2524], ["O", 0.1082, 0.4217, 0.5426], ["In", 0.0658, 0.0534, 0.59], ["In", 0.3497, 0.809, 0.5629], ["In", 0.0832, 0.4643, 0.3788], ["O", 0.35, 0.4828, 0.8104], ["O", 0.9576, 0.3104, 0.442], ["O", 0.6672, 0.3251, 0.2561], ["O", 0.8569, 0.0204, 0.8388], ["In", 0.8446, 0.6504, 0.7505], ["O", 0.8046, 0.8777, 0.4771], ["O", 0.95, 0.7202, 0.2928], ["O", 0.1482, 0.1557, 0.7732], ["In", 0.4859, 0.1827, 0.7143], ["H", 0.7923, 0.7933, 0.224], ["H", 0.4614, 0.6667, 0.2143], ["H", 0.5379, 0.901, 0.2084], ["H", 0.2665, 0.8071, 0.2099], ["H", 0.1156, 0.3154, 0.8847], ["H", 0.3542, 0.9847, 0.9107], ["H", 0.8084, 0.0021, 0.87], ["H", 0.8423, 0.7137, 0.8512]]}, "definitions": "The barrier for holes is the channel's valence edge less the insulator's, and that for electrons is the insulator's conduction edge less the channel's. By our own rule, the glass's valence edge passes over one filled level for every 20 anions, which in oxides usually puts it 0.2 to 0.7 eV under the highest, and with nitrogen can put it further. Its conduction edge passes over up to as many empty levels that are spread over fewer than ten atoms.", "run_times": ["r²SCAN and HSE06 on the channel in our DFT code, 2 runs (3 to 12 atoms): 17 to 235 s each on 16 vCPUs (AMD EPYC, Intel Xeon).", "melt, quench and vibrations of the glass with PET-MAD, 6 runs (110 atoms): 834 to 1,153 s each on 4 vCPUs (Intel Xeon).", "r²SCAN relaxation of the glass in our DFT code, 6 runs (110 atoms): 163 to 472 s each on 16 vCPUs (AMD EPYC, Intel Xeon).", "levels of the glass in our DFT code, once with HSE06 and twice with dielectric-dependent PBE0, 6 runs (110 atoms): 335 to 518 s each on 16 vCPUs (AMD EPYC).", "melt and quench of the film with PET-MAD, 16 runs (162 atoms): 1,438 to 3,337 s each on 4 vCPUs (AMD EPYC, Intel Xeon).", "relaxation of the sheet on the film with PET-MAD and D3, 16 runs (198 atoms): 345 to 1,039 s each on 4 vCPUs (AMD EPYC, Intel Xeon).", "r²SCAN+rVV10 relaxation of the stack in our DFT code, 16 runs (198 atoms): 108 to 291 s each on 16 vCPUs (AMD EPYC, Intel Xeon)."]}